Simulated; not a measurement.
{"formula": "Y2AgF7", "space_group": "R-3m", "property": "band gap under pressure", "method": {"name": "r²SCAN, from cells of slightly less and more volume with the shape and atoms relaxed, at 0 K", "program": "dft", "known_error": "In our tests of r²SCAN on nine mostly stiff crystals without moments, the gap's dE/d ln V was on average 1.0 eV from the measured one and its dE/dP 7 meV per GPa, though a soft crystal's error per GPa can be many times that."}, "notes": ["The remaining notes are on the crystal's structure and ground state.", "r²SCAN puts Cu's and Ag's filled d levels too high, so such a compound's gap is typically 1 to 2 eV too narrow, and can close."], "caution": "Some of these results are doubtful; see the notes after them.", "structure": {"cell": {"a": 3.937, "c": 32.615}, "sites": [["Ag", "3a", 0, 0, 0], ["Y", "6c", 0, 0, 0.4331], ["F", "3b", 0, 0, 0.5], ["F", "6c", 0, 0, 0.0848], ["F", "6c", 0, 0, 0.2194], ["F", "6c", 0, 0, 0.3672]], "relaxed_in": "r²SCAN", "starting_structure": "a calculated one, made by putting other elements into a structure from the Materials Project or the Crystallography Open Database and relaxing it with the learned potential PET-OMat"}, "values": {"gap_slope_with_pressure_meV_per_GPa": -9.0, "gap_slope_with_log_volume_eV": 0.7, "least_direct_gap_slope_with_log_volume_eV": 0.69, "hydrostatic_bulk_modulus_GPa": 77.8}, "ground_state": {"method": "r²SCAN", "program": "dft", "energy_above_hull_meV_per_atom": 64, "band_gap_eV": 3.13, "magnetic_order": "none"}, "notes_on_the_results": {"notes": ["With 2% less and more volume (steps of 0.02 in ln V), and the shape and atoms relaxed, the pressure changes by +1.64 and −1.48 GPa, which is a bulk modulus of 77.8 GPa. Each 1% of volume changes a by 0.29% and c by 0.41%.", "The r²SCAN gap changes by −14 meV when squeezed and by +14 meV when stretched, so dE/d ln V is 0.70 eV and dE/dP is −9.0 meV per GPa.", "The gap stays direct, so the least direct gap has nearly the same slope.", "A slope of under 1 eV in the volume is within the method's error, so even its sign is unsure."]}, "run_times": {"this_property": ["r²SCAN relaxation in a fixed cell, 5 runs (10 atoms, 338 k-points): from 6 s (1 step) to 13 s (5 steps) on 16 vCPUs (AMD EPYC), summing to 44 s.", "r²SCAN single point with band energies, 3 runs (10 atoms, 100 k-points, bands at 20 k-points): 7 to 8 s each on 4 vCPUs (AMD EPYC), summing to 22 s.", "Together these used 13 vCPU-minutes."]}}